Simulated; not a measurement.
{"formula": "CaCoSn", "space_group": "P4/nmm", "property": "relaxed structure and formation energy", "method": {"name": "r²SCAN+rVV10", "program": "dft"}, "notes": ["The values with spin–orbit coupling rest on a further run, with no atom moved and the spins started along c. All the others leave it out.", "The hull is built from a list of measured and predicted phases of these elements, in the same method. Most of those were relaxed by a learned potential and then loosely by DFT, which in a few left the potential's cell as it was.", "In our tests the cohesive energies of 22 transition metals missed by 0.4 eV per atom on average, and a compound carries its elements' errors in proportion.", "The states at the Fermi level are averaged over about 0.1 eV.", "Our list of phases has no other structure of this formula, so none was compared.", "r²SCAN puts the magnetic metals Cr, Fe and Co too low in energy beside many of their compounds, so one that has been made can seem unstable, most of all where that element is among its competing phases. In our tests, the formation energies of CoSb, Co₂P, Zr₂Co, HfCo₂, FeGe, FeSi and Cr₃Si lay about 0.1 to 0.2 eV per atom above measured ones, but those of Pt's alloys with Cr or Fe (CrPt₃, FePt, FePt₃ and Fe₃Pt) lay about as far below.", "r²SCAN+rVV10 can give a metal moments that are too large, or that the real one lacks, and can choose the wrong order."], "caution": "Some of these results are doubtful; see the notes after them.", "structure": {"origin_choice": 2, "cell": {"a": 4.502, "c": 6.727}, "sites": [["Ca", "2c", 0.25, 0.25, 0.3102], ["Co", "2a", 0.75, 0.25, 0], ["Sn", "2c", 0.25, 0.25, 0.8025]], "relaxed_in": "r²SCAN+rVV10", "before_relaxation": {"source": "a guess, made by putting other elements into a known structure and scaling its cell", "space_group": "P4/nmm", "origin_choice": 2, "cell": {"a": 3.945, "c": 7.713}, "sites": [["Ca", "2c", 0.25, 0.25, 0.3138], ["Co", "2a", 0.75, 0.25, 0], ["Sn", "2c", 0.25, 0.25, 0.8466]]}}, "values": {"formation_energy_eV_per_atom": -0.335, "energy_above_hull_meV_per_atom": 180, "cohesive_energy_eV_per_atom": 3.89, "band_gap_eV": 0.0, "states_at_fermi_level_per_eV_per_atom": 0.41, "unenhanced_sommerfeld_coefficient_mJ_per_K2_per_mol_of_atoms": 0.96, "density_g_per_cm3": 5.3, "volume_Å3_per_atom": 22.73, "magnetic_order": "antiferromagnetic", "kind_of_order_is_decided_in_this_method": true, "net_moment_μB_per_formula_unit": 0.0, "formation_energy_with_spin_orbit_eV_per_atom": -0.335, "band_gap_with_spin_orbit_eV": 0.0, "states_at_fermi_level_with_spin_orbit_per_eV_per_atom": 0.41, "dimensions_of_bonding": 3, "is_polar": false, "nearest_neighbours_Å": {"Co–Sn": 2.61, "Ca–Co": 3.07}, "neighbours": {"Ca": "4 Co at 3.07 Å and 5 Sn (4 at 3.27 and 1 at 3.31 Å) [1 more Sn at 3.42 Å]", "Co": "4 Sn at 2.61 Å and 4 Ca at 3.07 Å", "Sn": "4 Co at 2.61 Å and 5 Ca (4 at 3.27 and 1 at 3.31 Å) [1 more Ca at 3.42 Å]"}, "shortest_distances_of_other_pairs_Å": {"Co–Co": 3.18}, "lowest_mixture_of_other_formulas": [{"formula": "CaSn", "space_group": "Cmcm", "share_of_atoms": 0.667, "formation_energy_eV_per_atom": -0.772, "structure_is_from": "the Materials Project"}, {"formula": "Co", "share_of_atoms": 0.333}], "energy_above_that_mixture_meV_per_atom": 180}, "notes_on_the_results": {"notes": ["DFT reaches this structure both by itself and after a learned potential has taken the relaxation's first steps. No distortion of lower symmetry was looked for, except any that an order of spins or orbitals brings, so the crystal may be unstable against one.", "The crystal's relaxation moved far from the starting structure.", "The crystal's strongest bonds, judged by their lengths, formed layers before its relaxation, and now form a three-dimensional network. A bond that joins them, Ca–Sn, has shortened from 4.11 to 3.31 Å.", "The formation energy is relative to fcc Ca, ferromagnetic fcc Co (lower in r²SCAN+rVV10 than its usual form) and grey Sn.", "The relaxed crystal is itself among the listed phases, one built by analogy with a form of CaCoSi.", "In its magnetic order, a distortion strains the crystal by up to 0.5% and shifts atoms by up to 0.08 Å, which is averaged out in the structure that is given."], "on_the_method": {"known_error": "On compounds with a large volume per atom in our tests, it missed measured formation enthalpies by 0.06 eV per atom and volumes by 1.7% on average. Its competing phases and elements may have used any of our builds. Put on one zero, their energies agreed within 0.13 meV per atom in nine of ten, but about one magnetic run in fifty ended in another state."}}, "run_times": {"relaxation_and_ground_state": ["The learned potential PET-OMat, first guess at the structure, which DFT may not use (6 atoms): 8 s on 4 vCPUs (AMD EPYC).", "r²SCAN+rVV10 single point, 23 runs: from 7 s (6 atoms, 256 k-points, light settings) to 30 s (6 atoms, 640 k-points, spin-polarised) on 4 vCPUs (AMD EPYC), summing to 6.2 min.", "r²SCAN+rVV10 single point, 32 runs: from 7 s (12 atoms, 128 k-points, light settings) to 96 s (24 atoms, 216 k-points, spin-polarised) on 16 vCPUs, summing to 11 min.", "r²SCAN+rVV10 relaxation, 15 runs (spin-polarised): from 11 s (6 atoms, 294 k-points, 6 steps) to 40 s (24 atoms, 72 k-points, 7 steps) on 16 vCPUs (AMD EPYC), summing to 5.5 min.", "r²SCAN+rVV10 relaxation, 3 runs (6 atoms): from 9 s (128 k-points, 2 steps) to 16 s (128 k-points, 7 steps) on 4 vCPUs (AMD EPYC), summing to 40 s.", "r²SCAN+rVV10 single point with band energies (12 atoms, 432 k-points, bands at 222 k-points, spin-polarised): 70 s on 16 vCPUs (AMD EPYC).", "r²SCAN+rVV10 single point with density of states (12 atoms, 80 k-points, 640-point k-mesh for the density of states, spin-polarised): 26 s on 16 vCPUs (AMD EPYC).", "r²SCAN+rVV10+SOC single point with density of states (12 atoms, 80 k-points, 640-point k-mesh for the density of states): 2.0 min on 16 vCPUs (AMD EPYC).", "Together these used 5.8 vCPU-hours."]}}